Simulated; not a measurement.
{"formula": "C16H10O10Zn2", "space_group": "P-1", "property": "band gap", "method": {"name": "HSE06, without phonons or spin–orbit coupling, but for the values that name the coupling", "program": "dft", "known_error": "In our tests on 150 semiconductors to which it gave 1 to 4 eV, HSE06 missed the measured gap by 0.3 eV on average, and was up to about 1 eV too narrow in ionic ones."}, "notes": ["Coordinates of k are in the reciprocal axes of the conventional cell."], "values": {"band_gap_eV": 3.52, "gap_type": "direct", "valence_top_at": "zone-boundary point k = (0.5, 0.5, 0.5)", "conduction_bottom_at": "zone-boundary point k = (0.5, 0.5, 0.5)", "least_direct_gap_eV": 3.52, "band_gap_with_spin_orbit_eV": 3.52}, "structure": {"cell": {"a": 4.753, "b": 6.597, "c": 11.752, "alpha": 83.16, "beta": 86.19, "gamma": 85.34}, "sites": [["Zn", "2i", 0.0562, 0.2578, 0.1378], ["H", "2i", 0.0635, 0.7904, 0.0626], ["H", "2i", 0.1223, 0.1563, 0.4678], ["H", "2i", 0.1426, 0.7002, 0.6348], ["H", "2i", 0.2811, 0.2008, 0.9397], ["H", "2i", 0.4397, 0.9751, 0.6071], ["C", "2i", 0.0995, 0.4442, 0.5404], ["C", "2i", 0.1924, 0.2387, 0.5338], ["C", "2i", 0.2028, 0.5404, 0.6273], ["C", "2i", 0.3529, 0.8939, 0.2135], ["C", "2i", 0.375, 0.1352, 0.6117], ["C", "2i", 0.3839, 0.4373, 0.7062], ["C", "2i", 0.4721, 0.2309, 0.6992], ["C", "2i", 0.498, 0.4414, 0.2114], ["O", "2i", 0.0967, 0.2585, 0.9722], ["O", "2i", 0.1736, 0.0287, 0.25], ["O", "2i", 0.2376, 0.4748, 0.1965], ["O", "2i", 0.352, 0.6973, 0.8348], ["O", "2i", 0.3928, 0.8675, 0.1093]], "relaxed_in": "r²SCAN+rVV10", "starting_structure": "a measured one from the Crystallography Open Database"}, "ground_state": {"method": "r²SCAN+rVV10", "program": "dft", "energy_above_hull_meV_per_atom": 158, "band_gap_eV": 2.85, "magnetic_order": "none"}, "notes_on_the_results": {"notes": ["The valence bands are as high at the zone-boundary point k = (0.5, 0.5, 0), to within 0.01 eV.", "Spin–orbit coupling doesn't change the gap in r²SCAN on this structure, and so is taken not to change HSE06's.", "The remaining notes are on the crystal's structure and ground state.", "Its volume ends 6% smaller than in the measured structure from which it began. The calculation leaves out thermal and zero-point expansion."]}, "run_times": {"this_property": ["HSE06 single point with band energies (38 atoms, 30 k-points, bands at 6 k-points): 44 s on 16 vCPUs (AMD EPYC).", "r²SCAN single point, 2 runs (38 atoms): 7 s (30 k-points) and 17 s (120 k-points) on 16 vCPUs (AMD EPYC).", "r²SCAN single point with band energies, 3 runs (38 atoms, 30 k-points): from 10 s (bands at 15 k-points) to 20 s (bands at 132 k-points) on 16 vCPUs (AMD EPYC), summing to 42 s.", "r²SCAN+SOC single point with band energies (38 atoms, 30 k-points, with a search for the band edges over many further k-points): 29 s on 16 vCPUs (AMD EPYC).", "Together these used 37 vCPU-minutes.", "Of these, the runs added for a study of the band edges with spin–orbit coupling (methods run: r²SCAN, r²SCAN+SOC) used 25 vCPU-minutes.", "A calculation may also rest on runs that weren't added for it."]}}